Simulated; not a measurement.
{"formula": "Ca2Pd5Ge2", "space_group": "P4/mmm", "property": "orbital make-up of the electronic states", "method": {"name": "r²SCAN, with Löwdin's projections of the states", "program": "our DFT code", "known_error": "In our tests on 61 crystals, our DFT code and VASP agreed within 0.05 eV on a centre and 1 point on a share nine times in ten, but another choice of orbitals often changes a share by 10 to 60% of itself, and typically moves a centre by 0.1 eV, or by 0.3 for an early metal's d and 0.7 for a metal's p."}, "notes": ["Our DFT code projects the states on free atoms' orbitals, made orthogonal by Löwdin's method, and our own script averages over energy, so counts and shares are approximate.", "A shell's centre is the mean energy of the middle 80% of its filled states, over all its element's atoms, and its marks are the means around their 10% and 90% points. Its count includes its share of the bonds, so a formally empty shell has one too.", "Energies are from the Fermi level, and states are counted down to −12 eV, or −17 for Ge 4s and Ge 4p. A shell may have gaps between its marks, so its centre is a mean and needn't be a level. Weight in a distant band can pull a mark far out, and the centre too.", "Densities of states are of both spins, and are converged to about 5%, except beside narrow peaks and in dips. Those at the Fermi level are averaged over about 0.1 eV, so beside a steep edge they take in its tail.", "The rest of the states lies in shells that aren't named, such as most elements' outer s, or in no orbital, as between the atoms. Most metals' empty p shells aren't projected on, so their neighbours' counts and shares take in part of that weight.", "The empty d shell of Ca is projected on for the shares, and not for the counts.", "The d shell of Ca is wide enough to take in part of the neighbours' states, so its weight at the Fermi level can be too high."], "structure": {"cell": {"a": 4.234, "c": 9.025}, "sites": [["Ca", "1a", 0, 0, 0], ["Ca", "1b", 0, 0, 0.5], ["Pd", "1c", 0.5, 0.5, 0], ["Pd", "4i", 0, 0.5, 0.2252], ["Ge", "2h", 0.5, 0.5, 0.3591]], "relaxed_in": "r²SCAN", "starting_structure": "a calculated one from the Alexandria database"}, "values": {"filled_shells": {"Pd 4d": {"electrons_per_atom": 9.4, "centre_eV": -3.02, "lower_mark_eV": -4.5, "upper_mark_eV": -1.6}, "Ge 4s": {"electrons_per_atom": 1.4, "centre_eV": -9.26, "lower_mark_eV": -10.8, "upper_mark_eV": -3.3}, "Ge 4p": {"electrons_per_atom": 3.1, "centre_eV": -3.51, "lower_mark_eV": -6.0, "upper_mark_eV": -0.6}}, "states_at_the_fermi_level_per_eV_per_atom": 0.5, "mean_states_per_eV_per_atom_in_ranges_from_the_fermi_level": {"−1.5 to 0 eV": 0.48, "−0.3 to 0 eV": 0.45, "0 to 0.3 eV": 0.42, "0 to 1.5 eV": 0.33}, "shares_at_the_fermi_level_percent": {"Pd 4d": 29, "Ge 4p": 29, "Ca 3d": 15, "Ge 4s": 3, "the rest": 25}, "states_at_the_fermi_level_per_eV_per_atom_of_its_element": {"Ca 3d": 0.33, "Pd 4d": 0.26, "Ge 4s": 0.06, "Ge 4p": 0.64}}, "ground_state": {"method": "r²SCAN", "program": "our DFT code", "energy_above_hull_meV_per_atom": 42, "magnetic_order": "none"}, "notes_on_the_results": {"notes": ["Within 1.5 eV of the Fermi level the density of states, per eV and atom and averaged over about 0.1 eV, is highest (0.99) at −1.35 eV. Within 1.5 eV of the Fermi level it is lowest (0.25) at −0.90 eV."]}, "run_times": {"this_property": ["Our DFT code, r²SCAN single point with density of states, 2 runs (9 atoms, 324 k-points, 2,048-point k-mesh for the density of states): 16 to 20 s each on 16 vCPUs (AMD EPYC).", "Of these, the runs added for the analysis of the shells (methods run: r²SCAN) used 4.3 vCPU-minutes.", "Of these, the runs added for the analysis of the Fermi level (methods run: r²SCAN) used 5.3 vCPU-minutes.", "A calculation may also rest on runs that weren't added for it."]}}